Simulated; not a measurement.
{"formula": "AgCrIO6", "space_group": "P-31c", "property": "plasma frequency and Fermi velocity", "method": {"name": "r²SCAN", "program": "The DFT code and BoltzTraP2 26.3.1", "known_error": "In our tests on 28 metals, its plasma frequencies missed the measured ones by 13% in the median and were mostly too high, most of all in the magnets Fe and FeSn, at 1.7 and 2.6 times the measured."}, "notes": ["BoltzTraP2 interpolated the bands from 695 irreducible k-points. The sums over the Fermi surface are at 300 K, without spin–orbit coupling, averaged over magnetic domains. The plasma frequency is Drude's, unscreened. All electrons are taken to have one mean free path λ, which isn't calculated. Correlations that make electrons heavier are left out.", "These are the figures of the magnetic order that is given, and can change much with that order.", "The remaining notes are on the crystal's structure and ground state.", "Without a U, r²SCAN can turn an insulating oxide or halide with moments into a metal.", "r²SCAN can give a metal moments that are too large, or that the real one lacks, and can choose the wrong order."], "caution": "Some of these results are doubtful; see the notes after them.", "values": {"plasma_frequency_eV": 0.71, "rms_fermi_velocity_1e5_m_per_s": 1.06, "resistivity_times_mean_free_path_1e-16_ohm_m2": 110, "lowest_plasma_frequency_eV": 0.68, "highest_plasma_frequency_eV": 0.77, "resistivity_times_mean_free_path_along_best_axis_1e-16_ohm_m2": 97.7, "resistivity_times_mean_free_path_along_worst_axis_1e-16_ohm_m2": 118, "spin_polarisation_of_current_percent": 100}, "structure": {"cell": {"a": 5.088, "c": 9.877}, "sites": [["Ag", "2b", 0, 0, 0], ["Cr", "2c", "1/3", "2/3", 0.25], ["I", "2d", "2/3", "1/3", 0.25], ["O", "12i", 0.0057, 0.3799, 0.6424]], "relaxed_in": "r²SCAN", "starting_structure": "a calculated one from the Alexandria database"}, "ground_state": {"method": "r²SCAN", "program": "dft", "energy_above_hull_meV_per_atom": 66, "magnetic_order": "ferromagnetic"}, "notes_on_the_results": {"notes": ["The plasma frequency is 0.68 eV in the ab plane and 0.77 along c, with a root mean square of 0.71.", "The resistivity times λ is 118 × 10⁻¹⁶ Ω m² in the ab plane and 97.7 along c, with a harmonic mean of 110.", "The mean plasma frequency is 0.71 eV for the majority spin and 0.00 eV for the minority spin, which add in squares. In these sums the two spins have 0.21 and 0.00 states per eV and atom. With one relaxation time, the current's spin polarisation is 100%, in favour of the majority spin.", "In this method it has few carriers, whose number rests on a slight overlap of the bands, so these figures are only rough.", "The remaining notes are on the crystal's structure and ground state.", "A distortion to a lower symmetry strains the crystal by up to 2.1% and shifts atoms by up to 0.10 Å, which is averaged out in the structure that is given."]}, "run_times": {"this_property": ["r²SCAN single point with band energies, 6 runs (18 atoms, 432 k-points, spin-polarised): from 20 s (bands at 95 k-points) to 2.0 min (bands at 320 k-points) on 16 vCPUs, summing to 6.8 min.", "BoltzTraP2, band interpolation and Boltzmann transport, 3 runs (18 atoms): from 3 s (9 bands, 95 irreducible k-points) to 5 s (10 bands, 695 irreducible k-points) on 4 vCPUs, summing to 12 s.", "Together these used 1.8 vCPU-hours."]}}